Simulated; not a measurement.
{"material": "amorphous B₅₉Mg₂₄Ge₁₇ oxide", "family": "silicate glasses and oxynitrides", "design": {"base": "B", "second": "Ge", "second_percent": 17, "third": "Mg", "third_percent": 24, "fourth": null, "fourth_percent": 0, "nitrogen": 0}, "nominal_atomic_percent": {"B": 23.94, "Ge": 6.9, "Mg": 9.74, "O": 59.43}, "method": "One cell of this glass, which learned potentials quenched from the melt and DFT then relaxed. One cell's values scatter about the glass's. Springs kept the hot anions from pairing. So fast a quench leaves more disorder than a real glass has, and the composition may really crystallise or unmix. VASP then calculated the cells in r²SCAN+rVV10 at one k-point, without spin. A cell counts as relaxed if no force is over 0.15 eV/Å. A learned potential proposes how the ions follow a strain or a field, and directions in which it slides are pinned. That can leave one cell's modulus a fifth too high. The moduli are Voigt's averages, an upper bound. Neighbours are counted within 1.32 times the cation's usual distance to its three nearest anions, and their means are over the cations. The mean bond length averages each kind of bond's median. The formation energy is from the elements' crystals and molecules, whose runs had their own cutoff and k-meshes, with no correction. The electrons' responses are plain r²SCAN's. The spectrum is of independent electrons on a finer mesh, with the empty bands raised by HSE06's shift. Tauc's line is fitted where α is 30,000 to 200,000 per cm, and no gap is given where it ends well below the cells' lowest transitions. The index is at 633 nm, from ε∞ in a finite field, with that spectrum's dispersion.", "check_against_measurements": {"summary": "Against measurements on dense films and bulk glasses of oxides and oxynitrides, this method's mean error, and its root-mean-square error in a change, were: density 1% low and 5% (45 cases); Young's modulus 18% low and 21% (29 cases); index 1% high and 3% (34 cases); dielectric constant κ 3% low and 37% (76 cases); Tauc gap 13% low and 23% (31 cases, and 1 with no value). Over amorphous materials of all sorts, they were 1% high and 2% for 50 bond lengths, and 1% high and 13% for 53 coordination numbers. No formation energy or thermal conductivity was compared.", "properties": {"density": {"bar": "met", "least_change_taken_as_resolved": "12%"}, "Young's modulus": {"bar": "missed, with an error in a change of 21% (23% among films), against a bar of 11% and 64% for predicting no change", "least_change_taken_as_resolved": "26%"}, "refractive index": {"bar": "missed, with an error in a change of 4.1% among films, against a bar of 3.5% and 19% for predicting no change", "least_change_taken_as_resolved": "7%"}, "dielectric constant κ": {"bar": "missed, with an error in a change of 37% (45% among films), against a bar of 15% and 90% for predicting no change", "least_change_taken_as_resolved": "57%"}, "Tauc gap": {"bar": "missed, with an error in a change of 23%, against a bar of 9% and 39% for predicting no change", "least_change_taken_as_resolved": "26%"}, "mean bond length": {"bar": "missed, with an error in a change of 2.7% among films, against a bar of 2% and 22% for predicting no change", "least_change_taken_as_resolved": "4%"}, "mean coordination number": {"bar": "missed, with an error in a change of 13% (15% among films), against a bar of 10% and 69% for predicting no change", "least_change_taken_as_resolved": "17%"}}}, "atoms_in_the_cell": {"B": 24, "Ge": 7, "Mg": 10, "O": 60}, "density_g_per_cm3": 2.642, "youngs_modulus_gpa": 53.399, "mean_coordination": 3.732, "mean_bond_length_angstrom": 1.668, "formation_energy_ev_per_atom": -2.444, "bulk_modulus_gpa": 39.154, "shear_modulus_gpa": 20.979, "failures": [], "structure_from_the_learned_potential": {"cubic_cell_side_angstrom": 10.748, "positions_angstrom": {"B": [[8.235, 5.741, 6.747], [1.201, 7.323, 1.009], [6.492, 3.991, 7.081], [5.913, 7.695, 9.071], [9.749, 0.597, 10.502], [2.59, 0.1, 2.82], [10.649, 10.512, 9.064], [10.159, 9.654, 4.014], [6.866, 3.032, 10.35], [7.949, 6.414, 2.341], [2.333, 5.096, 8.661], [10.345, 7.213, 2.97], [6.853, 1.908, 2.641], [4.47, 9.609, 9.626], [1.234, 2.868, 8.661], [1.932, 6.276, 3.786], [3.213, 2.105, 5.947], [1.003, 4.765, 0.583], [8.029, 2.596, 5.423], [7.839, 8.786, 8.222], [5.634, 0.92, 9.652], [3.185, 8.558, 3.204], [7.227, 0.214, 4.893], [8.036, 9.504, 10.726]], "Ge": [[10.338, 9.057, 6.736], [9.765, 3.335, 10.246], [1.384, 3.788, 4.709], [0.098, 5.921, 7.081], [3.135, 0.913, 8.654], [5.016, 1.463, 3.91], [6.201, 5.701, 0.279]], "Mg": [[9.621, 1.804, 3.655], [5.807, 8.115, 1.956], [9.567, 5.122, 4.369], [3.406, 6.96, 10.64], [0.898, 9.713, 1.382], [4.317, 3.727, 9.317], [7.952, 7.961, 4.668], [5.553, 1.682, 6.863], [7.948, 10.5, 2.261], [1.125, 2.295, 1.558]], "O": [[2.166, 9.546, 3.174], [8.198, 1.212, 5.126], [1.937, 2.547, 5.797], [5.386, 3.604, 7.702], [2.032, 8.241, 0.505], [0.124, 7.79, 1.747], [5.853, 4.01, 10.608], [9.836, 8.301, 3.83], [0.249, 4.692, 5.797], [8.079, 3.581, 9.994], [2.792, 7.263, 3.511], [8.504, 6.299, 5.547], [7.114, 7.165, 3.073], [4.191, 1.812, 9.686], [1.935, 0.605, 1.762], [7.608, 9.84, 4.272], [5.921, 0.537, 5.225], [1.312, 5.928, 8.324], [5.946, 0.666, 8.355], [10.723, 3.38, 8.761], [6.456, 6.533, 9.495], [4.286, 2.542, 5.235], [10.373, 4.709, 0.417], [1.793, 3.704, 0.491], [5.265, 10.409, 10.346], [0.177, 10.371, 10.425], [7.004, 5.24, 7.047], [8.848, 3.379, 4.744], [10.071, 10.568, 3.012], [0.436, 9.755, 8.072], [4.724, 8.206, 9.588], [10.473, 10.057, 5.305], [4.927, 6.545, 1.062], [3.519, 1.194, 6.942], [9.635, 0.687, 9.043], [6.079, 2.832, 3.334], [9.264, 6.235, 2.77], [2.47, 5.06, 4.209], [7.132, 2.906, 6.402], [6.552, 1.751, 10.416], [0.56, 6.34, 3.666], [7.657, 5.694, 1.216], [8.594, 8.85, 7.047], [8.661, 10.68, 0.401], [6.545, 8.374, 8.058], [2.305, 3.715, 8.364], [1.58, 6.01, 0.834], [3.415, 5.506, 9.324], [3.422, 0.83, 3.598], [0.52, 2.994, 3.407], [0.327, 7.514, 6.399], [6.114, 0.706, 2.551], [3.311, 9.962, 8.963], [9.232, 5.667, 7.716], [1.497, 1.539, 8.81], [8.156, 1.874, 2.372], [8.354, 9.025, 9.458], [4.407, 8.895, 2.896], [7.323, 8.928, 0.958], [10.164, 1.858, 0.411]]}}, "structure_relaxed_by_dft": {"cubic_cell_side_angstrom": 10.739, "positions_angstrom": {"B": [[8.227, 5.754, 6.763], [1.19, 7.345, 0.997], [6.477, 3.992, 7.089], [5.912, 7.664, 9.055], [9.729, 0.617, 10.499], [2.579, 0.099, 2.833], [10.644, 10.557, 9.047], [10.152, 9.649, 3.998], [6.852, 3.022, 10.347], [7.928, 6.401, 2.337], [2.337, 5.089, 8.66], [10.33, 7.208, 2.962], [6.837, 1.895, 2.618], [4.474, 9.576, 9.595], [1.214, 2.871, 8.631], [1.934, 6.262, 3.782], [3.208, 2.079, 5.95], [0.976, 4.789, 0.56], [8.042, 2.591, 5.445], [7.853, 8.771, 8.219], [5.739, 0.864, 9.643], [3.165, 8.55, 3.201], [7.243, 0.204, 4.918], [8.052, 9.467, 10.725]], "Ge": [[10.346, 9.072, 6.72], [9.744, 3.351, 10.215], [1.385, 3.775, 4.719], [0.102, 5.933, 7.088], [3.109, 0.914, 8.659], [5.012, 1.451, 3.907], [6.18, 5.687, 0.283]], "Mg": [[9.615, 1.803, 3.648], [5.793, 8.125, 1.957], [9.56, 5.118, 4.371], [3.382, 6.956, 10.623], [0.881, 9.73, 1.385], [4.293, 3.702, 9.319], [7.933, 7.939, 4.654], [5.551, 1.689, 6.868], [7.947, 10.488, 2.259], [1.124, 2.307, 1.556]], "O": [[2.134, 9.53, 3.169], [8.215, 1.204, 5.149], [1.928, 2.523, 5.803], [5.373, 3.595, 7.713], [2.035, 8.268, 0.512], [0.108, 7.802, 1.735], [5.831, 3.99, 10.608], [9.824, 8.291, 3.833], [0.252, 4.701, 5.801], [8.052, 3.568, 9.947], [2.794, 7.252, 3.515], [8.496, 6.295, 5.549], [7.092, 7.158, 3.063], [4.161, 1.805, 9.683], [1.943, 0.624, 1.769], [7.619, 9.825, 4.284], [5.932, 0.543, 5.232], [1.315, 5.928, 8.336], [6.053, 0.688, 8.347], [10.697, 3.395, 8.727], [6.466, 6.512, 9.491], [4.281, 2.526, 5.236], [10.336, 4.746, 0.377], [1.755, 3.714, 0.463], [5.314, 10.357, 10.296], [0.186, 10.4, 10.413], [7.006, 5.233, 7.066], [8.859, 3.373, 4.754], [10.063, 10.557, 2.984], [0.443, 9.804, 8.047], [4.709, 8.169, 9.558], [10.489, 10.064, 5.281], [4.908, 6.554, 1.054], [3.527, 1.167, 6.944], [9.607, 0.72, 9.037], [6.055, 2.826, 3.3], [9.247, 6.227, 2.766], [2.473, 5.046, 4.21], [7.109, 2.912, 6.388], [6.548, 1.734, 10.463], [0.561, 6.326, 3.648], [7.634, 5.657, 1.223], [8.604, 8.849, 7.042], [8.657, 10.662, 0.403], [6.554, 8.362, 8.059], [2.301, 3.709, 8.349], [1.567, 6.03, 0.808], [3.424, 5.492, 9.328], [3.417, 0.793, 3.638], [0.52, 2.993, 3.401], [0.352, 7.526, 6.398], [6.103, 0.678, 2.555], [3.314, 9.947, 8.955], [9.228, 5.702, 7.735], [1.462, 1.536, 8.783], [8.147, 1.854, 2.368], [8.375, 8.994, 9.456], [4.384, 8.907, 2.886], [7.339, 8.89, 0.971], [10.143, 1.886, 0.417]]}}, "run_times": ["melt and quench on the learned potential PET-MAD-S 1.6 (with VASP's single points, to correct its pressure), 6 runs (99 to 101 atoms): 6,198 to 7,380 s each on 4 vCPUs (AMD EPYC).", "r²SCAN+rVV10 relaxation in VASP, 6 runs (99 to 101 atoms): 371 to 1,265 s each on 16 vCPUs (AMD EPYC, Intel Xeon).", "r²SCAN response to a field in VASP, 4 runs (99 to 101 atoms): 863 to 1,599 s each on 16 vCPUs (AMD EPYC, Intel Xeon).", "r²SCAN+rVV10 force constants in VASP, 4 runs (99 to 101 atoms): 866 to 1,182 s each on 16 vCPUs (AMD EPYC).", "r²SCAN+rVV10 elastic constants in VASP, 5 runs (99 to 101 atoms): 1,508 to 2,894 s each on 16 vCPUs (AMD EPYC, Intel Xeon).", "HSE06 levels in VASP, 4 runs (99 to 101 atoms): 130 to 218 s each on 16 vCPUs (AMD EPYC, Intel Xeon).", "r²SCAN optical spectrum in VASP, 4 runs (99 to 101 atoms): 595 to 674 s each on 16 vCPUs (AMD EPYC).", "r²SCAN response to a field in VASP (again, by damped steps, as the Born charges had missed their sum rule), 2 runs (99 to 101 atoms): 1,127 to 1,203 s each on 16 vCPUs (Intel Xeon).", "r²SCAN+rVV10 elastic constants in VASP, with no result: 2,852 s on 16 vCPUs (AMD EPYC)."]}